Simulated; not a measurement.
{"formula": "NaLiZnP2O7", "space_group": "C222_1", "property": "electric field gradients and quadrupole couplings", "method": {"name": "r²SCAN", "program": "dft", "known_error": "In our tests on 74 crystals, 83 quadrupole couplings of various elements lay typically 10% from the measured ones, and within 25% four times in five, though small ones can be far off."}, "notes": ["The gradients are for atoms at rest. Vzz is the tensor's principal value of largest size. A coupling is the size of eQVzz/h, for the isotope's tabulated quadrupole moment Q (Stone, IAEA, INDC(NDS)-0833, 2021). A site's number counts its element's sites in the structure's order.", "The remaining notes are on the crystal's structure and ground state.", "The gap in r²SCAN is typically 20 to 30% too narrow, by our tests."], "structure": {"cell": {"a": 7.617, "b": 12.421, "c": 6.238}, "sites": [["Na", "4a", 0.2553, 0, 0], ["Li", "4b", 0, 0.213, 0.25], ["Zn", "4b", 0, 0.7842, 0.25], ["P", "8c", 0.1942, 0.3837, 0.9954], ["O", "4a", 0.5942, 0, 0], ["O", "8c", 0.0403, 0.3042, 0.0031], ["O", "8c", 0.2015, 0.1235, 0.292], ["O", "8c", 0.1985, 0.1202, 0.7019]], "relaxed_in": "r²SCAN", "starting_structure": "a calculated one from the Materials Project"}, "values": {"sites": {"Na": {"Vzz_1e21_V_per_m2": 1.4, "asymmetry": 0.63, "Vzz_axis": "along a (towards a neighbouring O)", "isotope": "23Na", "quadrupole_coupling_size_MHz": 3.53, "highest_NQR_line_MHz": 1.88}, "Li": {"Vzz_1e21_V_per_m2": 0.096, "asymmetry": 0.14, "isotope": "7Li", "quadrupole_coupling_size_MHz": 0.093, "highest_NQR_line_MHz": 0.047}, "Zn": {"Vzz_1e21_V_per_m2": -0.63, "asymmetry": 0.52, "isotope": "67Zn", "quadrupole_coupling_size_MHz": 1.85, "highest_NQR_line_MHz": 0.53}, "P": {"Vzz_1e21_V_per_m2": 5.81, "asymmetry": 0.38}, "O1": {"Vzz_1e21_V_per_m2": 12.0, "asymmetry": 0.67, "isotope": "17O", "quadrupole_coupling_size_MHz": 7.42, "highest_NQR_line_MHz": 2.07}, "O2": {"Vzz_1e21_V_per_m2": 8.98, "asymmetry": 0.36, "isotope": "17O", "quadrupole_coupling_size_MHz": 5.56, "highest_NQR_line_MHz": 1.63}, "O3": {"Vzz_1e21_V_per_m2": 8.06, "asymmetry": 0.21, "isotope": "17O", "quadrupole_coupling_size_MHz": 4.99, "highest_NQR_line_MHz": 1.48}, "O4": {"Vzz_1e21_V_per_m2": 9.28, "asymmetry": 0.55, "isotope": "17O", "quadrupole_coupling_size_MHz": 5.74, "highest_NQR_line_MHz": 1.64}}}, "ground_state": {"method": "r²SCAN", "program": "dft", "energy_above_hull_meV_per_atom": 0, "magnetic_order": "none"}, "run_times": {"this_property": ["r²SCAN single point with electric field gradients (24 atoms, 120 k-points): 48 s on 4 vCPUs (Intel Xeon)."]}}